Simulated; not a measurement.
{"formula": "Ba4CaLa3Te8", "space_group": "R-3m", "property": "Bader charges", "method": {"name": "r²SCAN+rVV10, with Bader's analysis of the density", "program": "our DFT code", "known_error": "In our tests on over 100 crystals, our DFT code's and VASP's mean charges of an element differed by 0.01 e in the median, and by about 0.3 e at most, in perchlorates, where our DFT code's match a calculation with all the electrons."}, "notes": ["A Bader charge is not an oxidation state: in a salt it's usually smaller, and in an alloy it also counts how the atoms share the space.", "Our own script averages the atoms' charges, and gives any maximum of the density on a bond between two like atoms of a non-metal or metalloid to those atoms.", "Electrons between the atoms, as in an electride, count as an atom's unless the density has a maximum there.", "The values leave out spin–orbit coupling."], "values": {"mean_charges_e": {"Ba": 1.31, "Ca": 1.47, "La": 1.62, "Te": -1.44}, "mean_basin_volumes_Å3": {"Ba": 29.3, "Ca": 15.4, "La": 25.0, "Te": 49.1}}, "structure": {"cell": {"a": 9.402, "c": 23.531}, "sites": [["Ba", "3a", 0, 0, 0], ["Ba", "9e", 0.5, 0, 0], ["Ca", "3b", 0, 0, 0.5], ["La", "9d", 0.5, 0, 0.5], ["Te", "6c", 0, 0, 0.2435], ["Te", "18h", 0.165, 0.835, 0.5758]], "relaxed_in": "r²SCAN+rVV10", "starting_structure": "a calculated one from the Alexandria database"}, "ground_state": {"method": "r²SCAN+rVV10", "program": "our DFT code", "energy_above_hull_meV_per_atom": 31, "magnetic_order": "none"}, "run_times": {"this_property": ["Our DFT code, r²SCAN+rVV10 single point with Bader charges (16 atoms, 7×7×7 k-mesh): 42 s on 16 vCPUs (Intel Xeon)."]}}